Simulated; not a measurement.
{"formula": "RuIr5", "space_group": "P4/mmm", "property": "Bader charges", "method": {"name": "r²SCAN, with Bader's analysis of the density", "program": "our DFT code", "known_error": "In our tests on over 100 crystals, our DFT code's and VASP's mean charges of an element differed by 0.01 e in the median, and by about 0.3 e at most, in perchlorates, where our DFT code's match a calculation with all the electrons."}, "notes": ["Sites are numbered by element in the order of the structure's list, and are given only where an element's atoms differ by 0.05 e or more.", "A Bader charge is not an oxidation state: in a salt it's usually smaller, and in an alloy it also counts how the atoms share the space.", "Our own script averages the atoms' charges, and gives any maximum of the density on a bond between two like atoms of a non-metal or metalloid to those atoms.", "Electrons between the atoms, as in an electride, count as an atom's unless the density has a maximum there.", "The values leave out spin–orbit coupling."], "values": {"mean_charges_e": {"Ru": 0.29, "Ir": -0.06}, "charges_of_unlike_sites_e": {"Ir1": 0.01, "Ir2": -0.01, "Ir3": -0.14}, "mean_basin_volumes_Å3": {"Ru": 12.7, "Ir": 14.3}}, "structure": {"cell": {"a": 2.709, "c": 11.511}, "sites": [["Ru", "1a", 0, 0, 0], ["Ir", "1d", 0.5, 0.5, 0.5], ["Ir", "2g", 0, 0, 0.3332], ["Ir", "2h", 0.5, 0.5, 0.164]], "relaxed_in": "r²SCAN", "starting_structure": "a calculated one from the Alexandria database"}, "ground_state": {"method": "r²SCAN", "program": "our DFT code", "energy_above_hull_meV_per_atom": 14, "magnetic_order": "none"}, "notes_on_the_results": {"notes": ["The remaining notes are on the crystal's structure and ground state.", "The crystal lies 14 meV per atom above another structure of this formula, one from Alexandria in space group Cmmm."]}, "run_times": {"this_property": ["Our DFT code, r²SCAN single point with Bader charges (6 atoms, 972 k-points): 18 s on 4 vCPUs (AMD EPYC)."]}}